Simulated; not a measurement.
{"series": "elimination from an adsorbed fragment, as the face changes (reaction: SnH₃* → SnH* + H₂(g); crystal: Ge; cover of the other sites: H)", "what_changes": "the face", "about": "These values are gathered from the members' own records, and the series may have further members that aren't given here. A pair of members is compared in the methods that have both. The methods disagree on it if two put it in opposite orders, each by more than any stated margin, and it's otherwise too close to tell if one is within that margin. Signs are counted likewise. A percentage is null where the mean size is within the margin. Agreement between methods doesn't show that they're right.", "quantities": [{"quantity": "the barrier from the lowest earlier minimum on the surface to the saddle, in eV", "methods_and_checks": [{"for": ["(001)-2×1, at the two atoms of one dimer (Ge–SnH₃ and Ge–H)"], "about": "Plane-wave PAW DFT on slabs in the DFT code, with no zero-point terms. A learned potential proposed the structures, r²SCAN+rVV10 converged them, and any other method is a single point on those. This sort of step hasn't been checked against measurements. Where 17 of our saddles' energies from the gas were set against experiments, mostly for small molecules on silicon and metals, r²SCAN+rVV10 was off by 0.38 eV on average (70% of their mean size), and too low in 16. On the same structures the error was 0.30 eV (55%) in rev-vdW-DF2, 0.28 eV (51%) in RPBE. RPBE has no dispersion term, so can put a state that dispersion binds, as it does a large adsorbed molecule, far too high. The methods' agreement is therefore also counted without it."}, {"for": ["(110), at two bonded surface atoms (Ge–SnH₃ and Ge–H)"], "about": "Plane-wave PAW DFT on slabs in the DFT code, with no zero-point terms. A learned potential proposed the structures, r²SCAN+rVV10 converged them, and any other method is a single point on those. This sort of step hasn't been checked against measurements. Where 17 of our saddles' energies from the gas were set against experiments, mostly for small molecules on silicon and metals, r²SCAN+rVV10 was off by 0.38 eV on average (70% of their mean size), and too low in 16. On the same structures the error was 0.30 eV (55%) in rev-vdW-DF2, 0.28 eV (51%) in RPBE. RPBE has no dispersion term, so can put a state that dispersion binds, as it does a large adsorbed molecule, far too high. The methods' agreement is therefore also counted without it. A value “on a cluster” is a hybrid's on the slab, corrected to the named method on a cluster that is cut from it, and so isn't independent of that hybrid's."}], "members": [{"member": "(001)-2×1, at the two atoms of one dimer (Ge–SnH₃ and Ge–H)", "note": "Its own record lists a doubt.", "r²SCAN+rVV10": 1.37, "HSE06-D3(BJ)": 1.45, "rev-vdW-DF2": 1.21, "RPBE": 1.26, "ωB97M-V": 1.59}, {"member": "(110), at two bonded surface atoms (Ge–SnH₃ and Ge–H)", "note": "Its own record lists a doubt.", "r²SCAN+rVV10": 1.46, "CCSD(T) on a cluster": 1.61, "HSE06-D3(BJ)": 1.51, "rev-vdW-DF2": 1.28, "RPBE": 1.36, "ωB97M-V": 1.68}], "agreement": {"margin": 0.03, "all methods but RPBE and CCSD(T) on a cluster": {"on_each_member's_sign": {"agree": 2, "disagree": 0}, "on_each_pair's_order": {"agree": 1, "disagree": 0}}, "all methods": {"on_each_member's_sign": {"agree": 2, "disagree": 0}, "on_each_pair's_order": {"agree": 1, "disagree": 0}}, "HSE06-D3(BJ) against r²SCAN+rVV10": {"on_each_member's_sign": {"agree": 2, "disagree": 0}, "on_each_pair's_order": {"agree": 1, "disagree": 0}, "mean_difference": 0.065, "mean_absolute_difference_as_percent_of_the_mean_size": 4.6, "mean_absolute_difference_in_changes_between_members_as_percent_of_their_mean_size": 33.3}, "rev-vdW-DF2 against r²SCAN+rVV10": {"on_each_member's_sign": {"agree": 2, "disagree": 0}, "on_each_pair's_order": {"agree": 1, "disagree": 0}, "mean_difference": -0.17, "mean_absolute_difference_as_percent_of_the_mean_size": 12.0, "mean_absolute_difference_in_changes_between_members_as_percent_of_their_mean_size": 22.2}, "ωB97M-V against r²SCAN+rVV10": {"on_each_member's_sign": {"agree": 2, "disagree": 0}, "on_each_pair's_order": {"agree": 1, "disagree": 0}, "mean_difference": 0.22, "mean_absolute_difference_as_percent_of_the_mean_size": 15.5, "mean_absolute_difference_in_changes_between_members_as_percent_of_their_mean_size": 0.0}, "RPBE against r²SCAN+rVV10": {"on_each_member's_sign": {"agree": 2, "disagree": 0}, "on_each_pair's_order": {"agree": 1, "disagree": 0}, "mean_difference": -0.105, "mean_absolute_difference_as_percent_of_the_mean_size": 7.4, "mean_absolute_difference_in_changes_between_members_as_percent_of_their_mean_size": 11.1}}}, {"quantity": "the largest rise on the whole way from the reactants to the products, any desorption included, in eV", "methods_and_checks": [{"for": ["(001)-2×1, at the two atoms of one dimer (Ge–SnH₃ and Ge–H)"], "about": "Plane-wave PAW DFT on slabs in the DFT code, with no zero-point terms. A learned potential proposed the structures, r²SCAN+rVV10 converged them, and any other method is a single point on those. This sort of step hasn't been checked against measurements. Where 17 of our saddles' energies from the gas were set against experiments, mostly for small molecules on silicon and metals, r²SCAN+rVV10 was off by 0.38 eV on average (70% of their mean size), and too low in 16. On the same structures the error was 0.30 eV (55%) in rev-vdW-DF2, 0.28 eV (51%) in RPBE. RPBE has no dispersion term, so can put a state that dispersion binds, as it does a large adsorbed molecule, far too high. The methods' agreement is therefore also counted without it."}, {"for": ["(110), at two bonded surface atoms (Ge–SnH₃ and Ge–H)"], "about": "Plane-wave PAW DFT on slabs in the DFT code, with no zero-point terms. A learned potential proposed the structures, r²SCAN+rVV10 converged them, and any other method is a single point on those. This sort of step hasn't been checked against measurements. Where 17 of our saddles' energies from the gas were set against experiments, mostly for small molecules on silicon and metals, r²SCAN+rVV10 was off by 0.38 eV on average (70% of their mean size), and too low in 16. On the same structures the error was 0.30 eV (55%) in rev-vdW-DF2, 0.28 eV (51%) in RPBE. RPBE has no dispersion term, so can put a state that dispersion binds, as it does a large adsorbed molecule, far too high. The methods' agreement is therefore also counted without it. A value “on a cluster” is a hybrid's on the slab, corrected to the named method on a cluster that is cut from it, and so isn't independent of that hybrid's."}], "members": [{"member": "(001)-2×1, at the two atoms of one dimer (Ge–SnH₃ and Ge–H)", "note": "Its own record lists a doubt.", "r²SCAN+rVV10": 1.37, "HSE06-D3(BJ)": 1.45, "rev-vdW-DF2": 1.21, "RPBE": 1.26, "ωB97M-V": 1.59}, {"member": "(110), at two bonded surface atoms (Ge–SnH₃ and Ge–H)", "note": "Its own record lists a doubt.", "r²SCAN+rVV10": 1.46, "CCSD(T) on a cluster": 1.61, "HSE06-D3(BJ)": 1.51, "rev-vdW-DF2": 1.28, "RPBE": 1.36, "ωB97M-V": 1.68}], "agreement": {"margin": 0.03, "all methods but RPBE and CCSD(T) on a cluster": {"on_each_member's_sign": {"agree": 2, "disagree": 0}, "on_each_pair's_order": {"agree": 1, "disagree": 0}}, "all methods": {"on_each_member's_sign": {"agree": 2, "disagree": 0}, "on_each_pair's_order": {"agree": 1, "disagree": 0}}, "HSE06-D3(BJ) against r²SCAN+rVV10": {"on_each_member's_sign": {"agree": 2, "disagree": 0}, "on_each_pair's_order": {"agree": 1, "disagree": 0}, "mean_difference": 0.065, "mean_absolute_difference_as_percent_of_the_mean_size": 4.6, "mean_absolute_difference_in_changes_between_members_as_percent_of_their_mean_size": 33.3}, "rev-vdW-DF2 against r²SCAN+rVV10": {"on_each_member's_sign": {"agree": 2, "disagree": 0}, "on_each_pair's_order": {"agree": 1, "disagree": 0}, "mean_difference": -0.17, "mean_absolute_difference_as_percent_of_the_mean_size": 12.0, "mean_absolute_difference_in_changes_between_members_as_percent_of_their_mean_size": 22.2}, "ωB97M-V against r²SCAN+rVV10": {"on_each_member's_sign": {"agree": 2, "disagree": 0}, "on_each_pair's_order": {"agree": 1, "disagree": 0}, "mean_difference": 0.22, "mean_absolute_difference_as_percent_of_the_mean_size": 15.5, "mean_absolute_difference_in_changes_between_members_as_percent_of_their_mean_size": 0.0}, "RPBE against r²SCAN+rVV10": {"on_each_member's_sign": {"agree": 2, "disagree": 0}, "on_each_pair's_order": {"agree": 1, "disagree": 0}, "mean_difference": -0.105, "mean_absolute_difference_as_percent_of_the_mean_size": 7.4, "mean_absolute_difference_in_changes_between_members_as_percent_of_their_mean_size": 11.1}}}, {"quantity": "the reaction energy, in eV", "methods_and_checks": [{"for": ["(001)-2×1, at the two atoms of one dimer (Ge–SnH₃ and Ge–H)"], "about": "Plane-wave PAW DFT on slabs in the DFT code, with no zero-point terms. A learned potential proposed the structures, r²SCAN+rVV10 converged them, and any other method is a single point on those. This sort of step hasn't been checked against measurements. Where 17 of our saddles' energies from the gas were set against experiments, mostly for small molecules on silicon and metals, r²SCAN+rVV10 was off by 0.38 eV on average (70% of their mean size), and too low in 16. On the same structures the error was 0.30 eV (55%) in rev-vdW-DF2, 0.28 eV (51%) in RPBE. RPBE has no dispersion term, so can put a state that dispersion binds, as it does a large adsorbed molecule, far too high. The methods' agreement is therefore also counted without it."}, {"for": ["(110), at two bonded surface atoms (Ge–SnH₃ and Ge–H)"], "about": "Plane-wave PAW DFT on slabs in the DFT code, with no zero-point terms. A learned potential proposed the structures, r²SCAN+rVV10 converged them, and any other method is a single point on those. This sort of step hasn't been checked against measurements. Where 17 of our saddles' energies from the gas were set against experiments, mostly for small molecules on silicon and metals, r²SCAN+rVV10 was off by 0.38 eV on average (70% of their mean size), and too low in 16. On the same structures the error was 0.30 eV (55%) in rev-vdW-DF2, 0.28 eV (51%) in RPBE. RPBE has no dispersion term, so can put a state that dispersion binds, as it does a large adsorbed molecule, far too high. The methods' agreement is therefore also counted without it. A value “on a cluster” is a hybrid's on the slab, corrected to the named method on a cluster that is cut from it, and so isn't independent of that hybrid's."}], "members": [{"member": "(001)-2×1, at the two atoms of one dimer (Ge–SnH₃ and Ge–H)", "note": "Its own record lists a doubt.", "r²SCAN+rVV10": 0.55, "HSE06-D3(BJ)": 0.61, "rev-vdW-DF2": 0.32, "RPBE": 0.31, "ωB97M-V": 0.68}, {"member": "(110), at two bonded surface atoms (Ge–SnH₃ and Ge–H)", "note": "Its own record lists a doubt.", "r²SCAN+rVV10": 0.48, "CCSD(T) on a cluster": 0.58, "HSE06-D3(BJ)": 0.5, "rev-vdW-DF2": 0.18, "RPBE": 0.13, "ωB97M-V": 0.71}], "agreement": {"margin": 0.03, "all methods but RPBE and CCSD(T) on a cluster": {"on_each_member's_sign": {"agree": 2, "disagree": 0}, "on_each_pair's_order": {"agree": 0, "disagree": 0, "too_close_to_tell": 1}}, "all methods": {"on_each_member's_sign": {"agree": 2, "disagree": 0}, "on_each_pair's_order": {"agree": 0, "disagree": 0, "too_close_to_tell": 1}}, "HSE06-D3(BJ) against r²SCAN+rVV10": {"on_each_member's_sign": {"agree": 2, "disagree": 0}, "on_each_pair's_order": {"agree": 1, "disagree": 0}, "mean_difference": 0.04, "mean_absolute_difference_as_percent_of_the_mean_size": 7.8, "mean_absolute_difference_in_changes_between_members_as_percent_of_their_mean_size": 57.1}, "rev-vdW-DF2 against r²SCAN+rVV10": {"on_each_member's_sign": {"agree": 2, "disagree": 0}, "on_each_pair's_order": {"agree": 1, "disagree": 0}, "mean_difference": -0.265, "mean_absolute_difference_as_percent_of_the_mean_size": 51.5, "mean_absolute_difference_in_changes_between_members_as_percent_of_their_mean_size": 100.0}, "ωB97M-V against r²SCAN+rVV10": {"on_each_member's_sign": {"agree": 2, "disagree": 0}, "on_each_pair's_order": {"agree": 0, "disagree": 0, "too_close_to_tell": 1}, "mean_difference": 0.18, "mean_absolute_difference_as_percent_of_the_mean_size": 35.0, "mean_absolute_difference_in_changes_between_members_as_percent_of_their_mean_size": 142.9}, "RPBE against r²SCAN+rVV10": {"on_each_member's_sign": {"agree": 2, "disagree": 0}, "on_each_pair's_order": {"agree": 1, "disagree": 0}, "mean_difference": -0.295, "mean_absolute_difference_as_percent_of_the_mean_size": 57.3, "mean_absolute_difference_in_changes_between_members_as_percent_of_their_mean_size": 157.1}}}]}